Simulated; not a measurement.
{"formula": "ThS", "space_group": "Fm-3m", "property": "relaxed structure and ground state", "method": {"name": "r²SCAN", "program": "VASP 6.6.1", "in_general": "The crystal is relaxed with density functional theory in VASP, a plane-wave PAW code, using r²SCAN, a meta-GGA functional, with spin. DFT starts from a learned potential's guess (PET-MAD or PET-OMat) where that lies near the starting structure, and from the starting structure too where the guess goes far. A few collinear magnetic orders are tried wherever a moment survives, and the relaxation keeps the starting symmetry unless such an order lowers it. All this is at 0 K, for perfectly ordered crystals, without zero-point energy, spin–orbit coupling, a Hubbard U or long-range dispersion forces. VASP gives the energies, forces and stresses, and our own optimiser moves the atoms and the cell, with the stress corrected for the finite cutoff."}, "notes": ["Thorium has no stable isotope, so this crystal is radioactive."], "structure": {"cell": {"a": 5.724}, "sites": [["Th", "4a", 0, 0, 0], ["S", "4b", 0.5, 0.5, 0.5]], "relaxed_in": "r²SCAN", "starting_structure": "a measured one from the Crystallography Open Database", "before_relaxation": {"space_group": "Fm-3m", "cell": {"a": 5.671}, "sites": [["Th", "4a", 0, 0, 0], ["S", "4b", 0.5, 0.5, 0.5]]}}, "values": {"volume_Å3_per_atom": 23.44, "density_g_per_cm3": 9.36, "formation_energy_eV_per_atom": -2.033, "cohesive_energy_eV_per_atom": 6.46, "band_gap_eV": 0.0, "magnetic_order": "none"}, "measured": ["Measured at an unlisted temperature: a = 5.671 Å (Lovell et al., Journal of Nuclear Materials 39, 303, 1971; COD 1538652). The relaxed volume is 2.8% larger."], "notes_on_the_results": {"notes": ["Relaxed ThS: space group Fm-3m, 2 atoms in the primitive cell, 23.44 Å³ per atom, 9.36 g/cm³", "Neighbours: Th has 6 S at 2.86 Å [ThS₆ octahedron]. S has 6 Th at 2.86 Å.", "Formation energy: −2.033 eV per atom, from fcc Th (space group Fm-3m) and orthorhombic S₈ (space group Fddd).", "Cohesive energy: 6.46 eV per atom, from free atoms. The elements' own are Th 5.92, S 2.93. These all leave out spin–orbit coupling, which usually lowers a free atom's energy more than a bound one's, and so would probably lower the crystal's cohesive energy. Th's measured enthalpy of sublimation is 6.2 eV (the OECD NEA's Chemical Thermodynamics). The method's error in an element's own can carry over to a compound's.", "Magnetism: no moments. No lower state came from starting with parallel spins. The first, coarse run had moments, which died in the relaxation.", "Band gap (r²SCAN): none, so it is a metal. The density of states at the Fermi level, averaged over about 0.1 eV, is 0.65 per eV per atom."]}, "run_times": {"this_calculation": ["VASP, r²SCAN single point, 3 runs (2 atoms, light settings): from 23 s (1,024 k-points) to 60 s (1,024 k-points, spin-polarised) on 4 vCPUs (Intel Xeon), summing to 1.9 min.", "The learned potential PET-OMat, finite-difference Hessian to precondition DFT's relaxation, 3 runs (2 atoms): 12 s each on 4 vCPUs (AMD EPYC), summing to 36 s.", "VASP, r²SCAN relaxation, 3 runs (2 atoms): from 54 s (13×13×13 k-mesh, 2 steps) to 2.1 min (1,024 k-points, spin-polarised, 3 steps) on 4 vCPUs (Intel Xeon), summing to 5.2 min.", "VASP, r²SCAN single point with band energies (2 atoms, 1,024 k-points, bands at 96 k-points): 40 s on 4 vCPUs (Intel Xeon).", "Together these used 33 vCPU-minutes."]}}